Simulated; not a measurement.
{"formula": "In8Te12S3", "space_group": "C2/c", "property": "effective masses", "method": {"name": "r²SCAN+rVV10 without spin–orbit coupling or phonons, as the bare bands' conductivity masses, averaged over each edge's carriers at 300 K", "program": "The DFT code and BoltzTraP2 26.3.1", "known_error": "In our tests against HSE06 with spin–orbit coupling, r²SCAN's mean masses were 8% off for the electrons of 12 semiconductors and 13% off for the holes of nine, which were mostly too light."}, "notes": ["A carrier's mass is the harmonic mean over directions.", "The distance to the next band is the least at one k-point, among the states within 0.1 eV of the edge.", "Spin–orbit coupling on its heavy atoms can change the masses markedly.", "Coordinates of k are in the reciprocal axes of the conventional cell.", "The remaining notes are on the crystal's structure and ground state.", "The gap in r²SCAN+rVV10 is typically 20 to 30% too narrow, by our tests."], "structure": {"cell": {"a": 14.423, "b": 14.45, "c": 14.266, "beta": 91.04}, "sites": [["In", "8f", 0.099, 0.1409, 0.3449], ["In", "8f", 0.1352, 0.4075, 0.4133], ["In", "8f", 0.1405, 0.3799, 0.1063], ["In", "8f", 0.1703, 0.0995, 0.0945], ["Te", "8f", 0.0007, 0.1009, 0.9883], ["Te", "8f", 0.0043, 0.3427, 0.9742], ["Te", "8f", 0.1008, 0.4885, 0.7489], ["Te", "8f", 0.1493, 0.0163, 0.7478], ["Te", "8f", 0.2263, 0.2489, 0.8471], ["Te", "8f", 0.2433, 0.2474, 0.6034], ["S", "4e", 0, 0.2477, 0.25], ["S", "8f", 0.2402, 0.4987, 0.0172]], "relaxed_in": "r²SCAN+rVV10", "starting_structure": "a calculated one from the Open Quantum Materials Database"}, "values": {"electron_mass_mₑ": 0.46, "electron_masses_by_direction_mₑ": {"along a": 0.22, "normal to the ab plane": 0.92, "along b": 1.0}, "electron_density_of_states_mass_mₑ": 1.1, "effective_density_of_conduction_states_at_300_K_per_cm3": 2.9e+19, "conduction_bottom_at": "near k = (0.48, 0, −0.02)", "distance_to_the_next_conduction_band_eV": 0.0, "hole_mass_mₑ": 0.49, "hole_masses_by_direction_mₑ": {"at 6° from the normal to the bc plane": 0.21, "at 6° from c": 0.71, "along b": 13}, "hole_density_of_states_mass_mₑ": 2.9, "effective_density_of_valence_states_at_300_K_per_cm3": 1.3e+20, "valence_top_at": "near k = (0.48, 0, −0.02)", "distance_to_the_next_valence_band_eV": 0.0}, "ground_state": {"method": "r²SCAN+rVV10", "program": "dft", "energy_above_hull_meV_per_atom": 0, "magnetic_order": "none"}, "run_times": {"this_property": ["r²SCAN+rVV10 single point with band energies, 7 runs (46 atoms, 8 k-points): from 16 s (bands at 1 k-point) to 7.8 min (bands at 320 k-points) on 16 vCPUs (AMD EPYC), summing to 27 min.", "BoltzTraP2, band interpolation and Boltzmann transport (46 atoms, 12 bands, 596 irreducible k-points): 8 s on 4 vCPUs (AMD EPYC).", "Together these used 7.3 vCPU-hours."]}}